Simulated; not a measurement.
{"formula": "MoO(PO4)", "space_group": "Cc", "property": "orbital make-up of the electronic states", "method": {"name": "r²SCAN+U (U = 2.7 eV on Mo), with Löwdin's projections of the states", "program": "our DFT code", "known_error": "In our tests on eleven compounds of Cr to Ni, VASP's U, which acts on other orbitals than our DFT code's, gave the d states 1 to 9 points more of the valence edge, in one made the lowest empty state another band's, and moved the d states' centre up by up to 0.4 eV and the anion's p down by up to 0.6 in the five where those were compared, while another choice of orbitals often changes a share by 10 to 60% of itself."}, "notes": ["Our DFT code projects the states on free atoms' orbitals, made orthogonal by Löwdin's method, and our own script averages over energy, so counts and shares are approximate.", "A shell's centre is the mean energy of the middle 80% of its filled states, over all its element's atoms, and its marks are the means around their 10% and 90% points. Its count includes its share of the bonds, so a formally empty shell has one too.", "What a shell has below the lowest energy that is counted, as in the 2s bands of N, O and F, is left out, so its count can be short.", "Energies are from the valence-band top, and states are counted down to −12 eV. A shell may have gaps between its marks, so its centre is a mean and needn't be a level. Weight in a distant band can pull a mark far out, and the centre too.", "The U lowers the filled states of the shell that it acts on and raises the empty ones, so these figures depend on its size.", "The shares of the highest filled and the lowest empty state are means over any states that are degenerate with them. Those within 0.3 eV can differ, since a flatter band nearby can outweigh that state.", "The rest of the states lies in shells that aren't named, such as most elements' outer s, or in no orbital, as between the atoms. Most metals' empty p shells aren't projected on, so their neighbours' counts and shares take in part of that weight.", "The remaining notes are on the crystal's structure and ground state.", "The gap in r²SCAN+U may be too narrow, but a U on Mo or W can also open a gap in a crystal that is really a metal.", "r²SCAN+U can choose the wrong magnetic order, or give one to a crystal that really has none.", "A U can give moments to a compound with one d electron that really has none, as it does the metal SrVO₃, and VO₂, whose ions really pair."], "caution": "The crystal's structure or ground state is in some doubt; see the notes after the results.", "structure": {"cell": {"a": 7.456, "b": 7.125, "c": 7.38, "beta": 117.78}, "sites": [["Mo", "4a", 0, 0.2311, 0], ["P", "4a", 0.2071, 0.3667, 0.7092], ["O", "4a", 0.0513, 0.4933, 0.5417], ["O", "4a", 0.1019, 0.2342, 0.7935], ["O", "4a", 0.2131, 0.1681, 0.212], ["O", "4a", 0.3104, 0.2391, 0.6181], ["O", "4a", 0.3667, 0.4866, 0.8818]], "relaxed_in": "r²SCAN+U (U = 2.7 eV on Mo)", "starting_structure": "a calculated one from the Materials Project"}, "values": {"filled_shells": {"Mo 4d": {"electrons_per_atom": 3.5, "centre_eV": -4.86, "lower_mark_eV": -7.8, "upper_mark_eV": -0.7}, "P 3p": {"electrons_per_atom": 1.0, "centre_eV": -6.31, "lower_mark_eV": -7.7, "upper_mark_eV": -3.3}, "O 2p": {"electrons_per_atom": 4.9, "centre_eV": -4.08, "lower_mark_eV": -7.5, "upper_mark_eV": -1.8}}, "shares_within_0.3_eV_of_the_valence_band_top_percent": {"O 2p": 48, "Mo 4d": 47, "P 3p": 2, "the rest": 4}, "shares_within_0.3_eV_of_the_conduction_band_bottom_percent": {"Mo 4d": 65, "O 2p": 30, "P 3p": 1, "the rest": 4}, "shares_of_the_highest_filled_state_percent": {"O 2p": 50, "Mo 4d": 45, "P 3p": 1, "the rest": 3}, "shares_of_the_lowest_empty_state_percent": {"Mo 4d": 67, "O 2p": 26, "P 3p": 2, "the rest": 5}}, "ground_state": {"method": "r²SCAN+U", "program": "our DFT code", "energy_above_hull_meV_per_atom": 6, "magnetic_order": "antiferromagnetic"}, "notes_on_the_results": {"notes": ["The remaining notes are on the crystal's structure and ground state.", "The crystal lies 6 meV per atom above another structure of this formula, one from the Materials Project in space group P4/n.", "The electrons with a U may settle in several states, and this is the lowest that a search found in this cell."]}, "run_times": {"this_property": ["Our DFT code, r²SCAN+U single point with density of states (28 atoms, 4×4×4 k-mesh, 648-point k-mesh for the density of states, spin-polarised): 2.3 min on 16 vCPUs (AMD EPYC)."]}}